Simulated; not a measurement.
{"formula": "Rb4KCuSb2", "space_group": "R-3m", "property": "refractive index and optical absorption", "method": {"name": "r²SCAN+rVV10 by independent particles, moved to HSE06's gap, without excitons, local fields, phonons or spin–orbit coupling", "program": "dft", "known_error": "In our tests on 54 crystals with direct gaps over 1.2 eV, it missed the refractive index measured below the gap by 3% on average, while Abbe numbers were about a quarter too high, and absorption near the edge was often only half the measured."}, "notes": ["If p, d or f levels of Sb form a band edge, spin–orbit coupling mixes them, which can brighten a weak or forbidden transition, though not one that parity forbids.", "The onsets share the error of HSE06's gap. In our tests on 80 compounds of Cu or Ag, HSE06 missed the measured gap by 0.35 eV on average, and was usually too narrow.", "The remaining notes are on the crystal's structure and ground state.", "Without spin–orbit coupling, a narrow gap in r²SCAN+rVV10 of a compound of Sb, Te, Hg or Tl can be too wide as well as too narrow."], "caution": "Some of these results are doubtful; see the notes after them.", "values": {"refractive_index_at_long_wavelengths": 2.51, "electronic_permittivity": 6.3, "refractive_index_at_589_nm": 3.4, "refractive_index_at_589_nm_by_polarisation": {"across c": 3.01, "along c": 4.08}, "birefringence_at_long_wavelengths": 0.37, "birefringence_at_589_nm": 1.071, "abbe_number": null, "onset_of_direct_absorption_at_1_per_μm_eV": 2.04, "onset_above_band_gap_eV": 0.7, "onset_of_direct_absorption_at_10_per_μm_eV": 2.27, "direct_absorption_at_589_nm_per_μm": 2.5, "efficiency_of_an_ideal_solar_cell_0.5_μm_thick_by_direct_absorption_percent": 15.8}, "structure": {"cell": {"a": 6.116, "c": 28.431}, "sites": [["Rb", "6c", 0, 0, 0.1394], ["Rb", "6c", 0, 0, 0.284], ["K", "3a", 0, 0, 0], ["Cu", "3b", 0, 0, 0.5], ["Sb", "6c", 0, 0, 0.4129]], "relaxed_in": "r²SCAN+rVV10", "starting_structure": "a calculated one from the Open Quantum Materials Database"}, "ground_state": {"method": "r²SCAN+rVV10", "program": "dft", "energy_above_hull_meV_per_atom": 25, "magnetic_order": "none"}, "notes_on_the_results": {"notes": ["Every transition is moved up by 0.20 eV, which makes the least direct gap 1.48 eV, as in HSE06. The band gap in HSE06 is 1.34 eV, and without phonons nothing is absorbed between the two.", "The transition across r²SCAN+rVV10's least direct gap, at Γ, is forbidden or nearly so: its Kane energy 2|p|²/m is under 0.01 eV. The first transition at that point whose mean Kane energy is 1 eV or more lies 0.59 eV higher.", "Direct absorption that is under 1 per μm, but can still matter in a thick piece, begins at the least direct gap of 1.48 eV.", "The polarisations' onsets lie close together: their spread, from where one reaches 1 per μm to where all do, is 0.03 eV.", "Up to 8 eV, the mean ε₂, smoothed by 0.1 eV, has a peak of 8.8 at 3.7 eV.", "Light of 589 nm lies above the direct gap, so the index there is the real part of a complex one, which we haven't tested and which can change fast with the wavelength. The mean index rises by 0.1757 from 656 to 486 nm, for an Abbe number of 13.7, which doesn't count, since the crystal absorbs at or near those wavelengths.", "Sunlight (AM1.5G) offers 35.1 mA/cm² above the band gap of 1.34 eV, of which a film 500 nm thick on a mirror, with no reflection at its front, absorbs 16.8 by direct transitions. With only the radiative loss of a perfect absorber with that gap, a film's efficiency would be 15.8%.", "Spin–orbit coupling, which is left out, narrows the least direct gap by 0.16 eV, and may move the onsets by as much. The absorption at 589 nm could then be much stronger."]}, "run_times": {"this_property": ["HSE06 single point with band energies (8 atoms, 49 k-points, bands at 4 k-points): 21 s on 16 vCPUs (Intel Xeon).", "r²SCAN+rVV10 single point with independent-particle optics (8 atoms, 64 k-points, 99 bands, k·p interpolation between the k-points): 40 s on 4 vCPUs (Intel Xeon).", "r²SCAN+rVV10 single point with independent-particle optics (8 atoms, 64 k-points, 1 k-point for the optics, 15 empty bands): 36 s on 4 vCPUs (Intel Xeon).", "Together these used 11 vCPU-minutes."]}}